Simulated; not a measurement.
{"formula": "La4RuZn", "space_group": "F-43m", "property": "plasma frequency and Fermi velocity", "method": {"name": "r²SCAN", "program": "The DFT code and BoltzTraP2 26.3.1", "known_error": "In our tests on 28 metals, its plasma frequencies missed the measured ones by 13% in the median and were mostly too high, most of all in the magnets Fe and FeSn, at 1.7 and 2.6 times the measured."}, "notes": ["BoltzTraP2 interpolated the bands from 220 irreducible k-points. The sums over the Fermi surface are at 300 K, without spin–orbit coupling. The plasma frequency is Drude's, unscreened. All electrons are taken to have one mean free path λ, which isn't calculated. Correlations that make electrons heavier are left out."], "structure": {"cell": {"a": 14.014}, "sites": [["La", "16e", 0.0986, 0.0986, 0.0986], ["La", "24f", 0.3093, 0, 0], ["La", "24g", 0.5585, 0.25, 0.25], ["Ru", "16e", 0.8862, 0.8862, 0.8862], ["Zn", "16e", 0.3235, 0.3235, 0.3235]], "relaxed_in": "r²SCAN", "starting_structure": "a calculated one from the Alexandria database"}, "values": {"plasma_frequency_eV": 1.56, "rms_fermi_velocity_1e5_m_per_s": 1.58, "resistivity_times_mean_free_path_1e-16_ohm_m2": 34.1}, "ground_state": {"method": "r²SCAN", "program": "dft", "energy_above_hull_meV_per_atom": 22, "magnetic_order": "none"}, "notes_on_the_results": {"notes": ["On their own k-mesh, these sums have 1.07 states per eV and atom at the Fermi level."]}, "run_times": {"this_property": ["r²SCAN single point with band energies, 9 runs (24 atoms, 4×4×4 k-mesh): from 20 s (bands at 10 k-points) to 11 min (bands at 320 k-points) on 16 vCPUs (Intel Xeon), summing to 39 min.", "BoltzTraP2, band interpolation and Boltzmann transport, 5 runs (24 atoms, 14 bands): from 3 s (10 irreducible k-points) to 5 s (220 irreducible k-points) on 4 vCPUs (AMD EPYC), summing to 17 s.", "Together these used 11 vCPU-hours."]}}